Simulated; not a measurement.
{"formula": "RbNa2MnCl6", "space_group": "P1", "property": "band gap", "method": {"name": "HSE06, without phonons or spin–orbit coupling", "program": "dft", "known_error": "In our tests on 44 magnetic insulators of 3d metals, HSE06 missed the measured gap, mostly an edge of absorption, by 0.7 eV on average, and was usually too wide."}, "notes": ["The least direct gap is taken within one spin.", "Coordinates of k are in the reciprocal axes of the conventional cell.", "The remaining notes are on the crystal's structure and ground state.", "r²SCAN+U+rVV10 can choose the wrong magnetic order, or give one to a crystal that really has none."], "caution": "The crystal's structure or ground state is in some doubt; see the notes after the results.", "structure": {"cell": {"a": 6.731, "b": 6.911, "c": 7.352, "alpha": 89.7, "beta": 62.16, "gamma": 63.04}, "sites": [["Rb", "1a", 0, 0, 0], ["Na", "1a", 0.5697, 0.7231, 0.176], ["Na", "1a", 0.6117, 0.178, 0.5994], ["Mn", "1a", 0.9472, 0.5211, 0.5965], ["Cl", "1a", 0.1039, 0.5318, 0.8198], ["Cl", "1a", 0.1043, 0.7302, 0.3836], ["Cl", "1a", 0.3954, 0.1392, 0.3822], ["Cl", "1a", 0.5517, 0.9109, 0.8511], ["Cl", "1a", 0.7112, 0.3793, 0.8365], ["Cl", "1a", 0.8086, 0.4523, 0.378]], "relaxed_in": "r²SCAN+U+rVV10 (U = 1.7 eV on Mn)", "starting_structure": "a calculated one from the Alexandria database"}, "values": {"band_gap_eV": 1.72, "gap_type": "indirect", "valence_top_at": "zone-boundary point k = (0, 0, 0.5)", "conduction_bottom_at": "zone-boundary point k = (0.5, 0.5, 0.5)", "least_direct_gap_eV": 1.79, "least_direct_gap_at": "zone-boundary point k = (0.5, 0.5, 0.5)", "sizes_of_the_largest_moments_within_atomic_spheres_μB": {"Mn": 3.77}}, "ground_state": {"method": "r²SCAN+U+rVV10", "program": "dft", "energy_above_hull_meV_per_atom": 87, "band_gap_eV": 0.64, "magnetic_order": "ferromagnetic", "kind_of_order_is_decided_in_this_method": false}, "notes_on_the_results": {"notes": ["Both edges belong to the majority spin.", "The remaining notes are on the crystal's structure and ground state.", "The magnetic order is undecided, since the lowest states are too close to rank with confidence.", "The gap depends on the order: in r²SCAN+U+rVV10 and on the same k-points, another state, with opposed spins and no net moment, has a gap that is 0.09 eV wider."]}, "run_times": {"this_property": ["HSE06 single point with band energies (10 atoms, 3×3×3 k-mesh, bands at 7 k-points, spin-polarised): 74 s on 16 vCPUs (Intel Xeon)."]}}